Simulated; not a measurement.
{"formula": "Cu2TeBr8", "space_group": "C2/m", "property": "one free layer's structure and bands, and the energy to peel it off the crystal", "method": {"name": "r²SCAN+rVV10, with HSE06 for the gap that is marked so", "program": "dft", "known_error": "In our tests its exfoliation energies lay within the wide scatter of measurements for three crystals and 35% under the one measurement for a fourth, the gaps of 11 monolayers were on average a fifth narrower than tunnelling spectra give on a substrate (which itself narrows them), and the ionisation energies of three dichalcogenides were within 0.15 eV of the usual values on a substrate, so that with the narrow gaps their affinities came out 0.4 to 0.6 eV too large, while wide-gap BN's ionisation energy was 1.5 eV too small. Those tests were all without HSE06."}, "notes": ["Here k is in the reciprocal vectors of the layer's cell.", "The layer's other figures leave out spin–orbit coupling.", "The shortest contact between the crystal's layers is Br–Br.", "The layer was relaxed with about 14 Å of vacuum between its images, keeping its symmetry, and wasn't tested for distortions or unstable vibrations. Its cell is converged to about 0.3% by its stress, with any steps made between relaxations in fixed cells.", "The space group and the ground state are the bulk crystal's, as are the sizes of the errors in the later notes, though their warnings about the method hold for the layer too.", "The remaining notes are on the crystal's structure and ground state.", "r²SCAN binds monovalent Cu in halides too weakly against divalent Cu and the metal, by 0.3 to 0.5 eV for each Cu atom in our tests against measurement. So it makes the real CuCl, CuBr and CuI unstable, and halides with less Cu too stable.", "r²SCAN+rVV10 puts Cu's and Ag's filled d levels too high, so such a compound's gap is typically 1 to 2 eV too narrow, and can close."], "caution": "Some of these results are doubtful; see the notes after them.", "values": {"exfoliation_energy_meV_per_Å2": 10.9, "exfoliation_energy_meV_per_atom": 67, "layer_band_gap_eV": 0.52, "layer_gap_is_direct": null, "layer_least_direct_gap_eV": 0.53, "layer_least_direct_gap_at": "k = (0.5, 0)", "layer_band_gap_hse06_eV": 1.05, "layer_band_gap_with_spin_orbit_eV": 0.49, "layer_ionisation_energy_eV": 6.43, "layer_electron_affinity_eV": 5.92, "layer_magnetic_order": "none", "layer_thickness_between_outermost_nuclei_Å": 3.77, "layer_strain_when_freed_percent": {"least": -1.4, "greatest": 0.9}, "layer_spacing_in_the_crystal_Å": 5.09, "shortest_contact_between_layers_Å": 3.75}, "structure": {"free_layer": {"layer_group_in_its_standard_setting": "p112/m", "cell": {"a": 6.465, "b": 10.725, "gamma": 104.93}, "columns": ["element", "x", "y", "height_Å"], "atoms": [["Cu", 0.3494, 0.7958, 0.0], ["Cu", 0.6506, 0.2042, 0.0], ["Te", 0.0, 0.0, 0.0], ["Br", 0.2155, 0.9033, -1.884], ["Br", 0.7845, 0.0967, -1.884], ["Br", 0.1914, 0.5729, 0.0], ["Br", 0.307, 0.2348, 0.0], ["Br", 0.693, 0.7652, 0.0], ["Br", 0.8085, 0.4271, 0.0], ["Br", 0.2155, 0.9033, 1.884], ["Br", 0.7845, 0.0967, 1.884]], "relaxed_in": "r²SCAN+rVV10"}, "bulk_crystal": {"cell": {"a": 10.876, "b": 10.17, "c": 6.416, "beta": 105.16}, "sites": [["Cu", "4i", 0.199, 0, 0.6515], ["Te", "2a", 0, 0, 0], ["Br", "4i", 0.2338, 0, 0.3086], ["Br", "4i", 0.4196, 0, 0.8128], ["Br", "8j", 0.0953, 0.1857, 0.7842]], "relaxed_in": "r²SCAN+rVV10", "starting_structure": "a calculated one from the Alexandria database"}}, "ground_state": {"method": "r²SCAN+rVV10", "program": "dft", "energy_above_hull_meV_per_atom": 127, "magnetic_order": "none"}, "notes_on_the_results": {"notes": ["The layer's gap comes out indirect, with its valence top at Γ and its conduction bottom at k = (0.5, 0), but by under 0.1 eV, too little for the method to settle.", "In HSE06, by the DFT code, at the same positions and without spin–orbit coupling, the layer's gap is 1.05 eV, direct or nearly so. The crystal's gap in HSE06 is 1.03 eV.", "In the DFT code's r²SCAN+rVV10, the layer's gap is 0.49 eV with spin–orbit coupling and 0.52 eV without."]}, "run_times": {"this_property": ["r²SCAN+rVV10 single point, 6 runs (11 atoms, 120 k-points): 11 to 18 s each on 16 vCPUs (Intel Xeon), summing to 81 s.", "r²SCAN+rVV10 single point, 3 runs (11 atoms, cell with vacuum): from 19 s (12 k-points) to 31 s (15 k-points) on 4 vCPUs (Intel Xeon), summing to 74 s.", "r²SCAN+rVV10 relaxation in a fixed cell, 6 runs (11 atoms, 15 k-points, cell with vacuum): from 11 s (5 steps) to 22 s (4 steps) on 16 vCPUs (Intel Xeon), summing to 1.7 min.", "r²SCAN+rVV10 single point with band energies, 4 runs (11 atoms, 15 k-points, cell with vacuum): from 13 s (bands at 20 k-points) to 21 s (bands at 41 k-points) on 16 vCPUs (Intel Xeon), summing to 66 s.", "HSE06 single point with band energies (11 atoms, 6 k-points, bands at 3 k-points, cell with vacuum): 26 s on 32 vCPUs (Intel Xeon).", "HSE06 single point with band energies (11 atoms, 54 k-points, bands at 3 k-points): 30 s on 16 vCPUs (Intel Xeon).", "r²SCAN+rVV10+SOC single point with band energies (11 atoms, 12 k-points, bands at 13 k-points, cell with vacuum): 15 s on 16 vCPUs (AMD EPYC).", "Together these used 97 vCPU-minutes."]}}